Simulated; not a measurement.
{"formula": "C12H15ClO3S", "space_group": "C2", "property": "band gap", "method": {"name": "HSE06, without phonons or spin–orbit coupling, but for the values that name the coupling", "program": "dft", "known_error": "In our tests on crystals of molecules or rare-gas atoms, HSE06's gap was 2 to 4.6 eV narrower than our G₀W₀'s and 3.8 narrower than one measured band gap, though 0.3 above one edge of absorption."}, "notes": ["Coordinates of k are in the reciprocal axes of the conventional cell."], "values": {"band_gap_eV": 4.6, "gap_type": "indirect", "valence_top_at": "Γ", "conduction_bottom_at": "zone-boundary point k = (1, 0, 0)", "least_direct_gap_eV": 4.7, "least_direct_gap_at": "Γ", "band_gap_with_spin_orbit_eV": 4.6}, "structure": {"cell": {"a": 14.906, "b": 9.482, "c": 8.71, "beta": 93.88}, "sites": [["C", "4c", -0.0053, 0, 0.2331], ["C", "4c", 0.0125, 0.2523, 0.7454], ["C", "4c", 0.0479, 0.127, 0.8086], ["C", "4c", 0.0641, 0.2514, 0.354], ["C", "4c", 0.0708, 0.9968, 0.3348], ["C", "4c", 0.1054, 0.1238, 0.3926], ["C", "4c", 0.1288, 0.1311, 0.92], ["C", "4c", 0.1299, 0.6896, 0.1123], ["C", "4c", 0.1406, 0.5321, 0.0725], ["C", "4c", 0.148, 0.6645, 0.8574], ["C", "4c", 0.213, 0.5959, 0.6125], ["C", "4c", 0.2123, 0.705, 0.7379], ["H", "4c", 0.033, 0.9027, 0.8153], ["H", "4c", 0.047, 0.3511, 0.773], ["H", "4c", 0.0602, 0.7148, 0.1345], ["H", "4c", 0.0765, 0.4753, 0.0723], ["H", "4c", 0.0776, 0.6592, 0.8084], ["H", "4c", 0.0914, 0.3476, 0.4049], ["H", "4c", 0.1025, 0.8974, 0.3686], ["H", "4c", 0.1091, 0.1682, 1.0319], ["H", "4c", 0.1589, 0.0272, 0.9381], ["H", "4c", 0.1743, 0.7244, 0.2094], ["H", "4c", 0.1788, 0.2053, 0.8821], ["H", "4c", 0.1902, 0.4779, 0.1491], ["H", "4c", 0.1944, 0.8085, 0.6897], ["H", "4c", 0.2225, 0.4882, 0.6542], ["H", "4c", 0.2209, 0.2113, 0.2029], ["O", "4c", 0.1553, 0.7627, 0.9786], ["O", "4c", 0.1729, 0.5328, 0.9221], ["O", "4c", 0.2148, 0.2756, 0.5796], ["S", "4c", 0.2015, 0.1264, 0.5278], ["Cl", "4c", 0.1073, 0.5994, 0.4997]], "relaxed_in": "r²SCAN+rVV10", "starting_structure": "a measured one from the Crystallography Open Database"}, "ground_state": {"method": "r²SCAN+rVV10", "program": "dft", "energy_above_hull_meV_per_atom": 225, "band_gap_eV": 3.67, "magnetic_order": "none"}, "notes_on_the_results": {"notes": ["Spin–orbit coupling doesn't change the gap in r²SCAN on this structure, and so is taken not to change HSE06's.", "The remaining notes are on the crystal's structure and ground state.", "Its volume ends 5% smaller than in the measured structure from which it began. The calculation leaves out thermal and zero-point expansion."]}, "run_times": {"this_property": ["HSE06 single point with band energies (64 atoms, 12 k-points, bands at 4 k-points): 2.4 min on 16 vCPUs (Intel Xeon).", "r²SCAN single point, 2 runs (64 atoms): 11 s (18 k-points) and 23 s (72 k-points) on 16 vCPUs.", "r²SCAN single point with band energies, 3 runs (64 atoms, 18 k-points): from 11 s (bands at 8 k-points) to 35 s (bands at 58 k-points) on 16 vCPUs (AMD EPYC), summing to 62 s.", "r²SCAN+SOC single point with band energies (64 atoms, 18 k-points, with a search for the band edges over many further k-points): 1.8 min on 16 vCPUs (AMD EPYC).", "Together these used 92 vCPU-minutes.", "Of these, the runs added for a study of the band edges with spin–orbit coupling (methods run: r²SCAN, r²SCAN+SOC) used 54 vCPU-minutes.", "A calculation may also rest on runs that weren't added for it."]}}